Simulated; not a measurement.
{"formula": "Rb3CdPb4", "space_group": "Pmmn", "property": "electric field gradients and quadrupole couplings", "method": {"name": "r²SCAN", "program": "dft", "known_error": "In our tests on 74 crystals, 83 quadrupole couplings of various elements lay typically 10% from the measured ones, and within 25% four times in five, though small ones can be far off."}, "notes": ["The gradients are for atoms at rest. Vzz is the tensor's principal value of largest size. A coupling is the size of eQVzz/h, for the isotope's tabulated quadrupole moment Q (Stone, IAEA, INDC(NDS)-0833, 2021). A site's number counts its element's sites in the structure's order.", "Spin–orbit coupling is left out, which can move the gradients at and beside Pb. In our tests it moved some heavy elements' by next to nothing, and Bi's in Bi₂Se₃ by over half.", "We haven't compared a gradient at Pb1 and Pb2 with measurement, so the known error doesn't cover it."], "caution": "Some of these results are doubtful; see the notes after them.", "structure": {"origin_choice": 2, "cell": {"a": 7.267, "b": 13.812, "c": 6.823}, "sites": [["Rb", "2a", 0.25, 0.25, 0.0471], ["Rb", "4e", 0.25, 0.0048, 0.678], ["Cd", "2b", 0.25, 0.75, 0.8041], ["Pb", "4e", 0.25, 0.6331, 0.183], ["Pb", "4f", 0.0075, 0.25, 0.5406]], "relaxed_in": "r²SCAN", "starting_structure": "a calculated one from the Alexandria database"}, "values": {"sites": {"Rb1": {"Vzz_1e21_V_per_m2": 5.45, "asymmetry": 0.11, "Vzz_axis": "along b", "isotope": "87Rb", "quadrupole_coupling_size_MHz": 17.6, "highest_NQR_line_MHz": 8.82}, "Rb2": {"Vzz_1e21_V_per_m2": -3.23, "asymmetry": 0.42, "Vzz_axis": "towards a neighbouring Cd", "isotope": "87Rb", "quadrupole_coupling_size_MHz": 10.4, "highest_NQR_line_MHz": 5.36}, "Cd": {"Vzz_1e21_V_per_m2": -13.6, "asymmetry": 0.53}, "Pb1": {"Vzz_1e21_V_per_m2": 19.5, "asymmetry": 0.71}, "Pb2": {"Vzz_1e21_V_per_m2": 21.8, "asymmetry": 0.35}}}, "ground_state": {"method": "r²SCAN", "program": "dft", "energy_above_hull_meV_per_atom": 20, "magnetic_order": "none"}, "notes_on_the_results": {"notes": ["At Cd, Pb1 and Pb2, a coarser mesh of k-points may change the gradient by up to a quarter, or by 0.04 × 10²¹ V/m² where it is small."]}, "run_times": {"this_property": ["r²SCAN single point with electric field gradients, 2 runs (16 atoms): 29 s (144 k-points) and 36 s (294 k-points) on 16 vCPUs (Intel Xeon)."]}}